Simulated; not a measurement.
{"formula": "MgHg3Te4", "space_group": "I-42m", "property": "Seebeck coefficient against doping and temperature", "of": {"carriers": "electrons"}, "method": {"name": "Boltzmann equation at a constant relaxation time, on r²SCAN's bands with spin–orbit coupling and without rVV10", "program": "The DFT code and BoltzTraP2 26.3.1", "known_error": "In our tests on 18 doped crystals with gaps under 1 eV in r²SCAN, it missed 76 measured coefficients by 24 μV/K in the median, and nine in ten by under 100."}, "notes": ["BoltzTraP2 interpolated the bands from 134 k-points that symmetry leaves distinct, and misses further points near the edges by about 1 meV.", "The undoped values hang on the gap, and the coefficient above all on the assumption that electrons and holes have the same relaxation time. At 300 K they hold only for a perfect crystal, since a real one's defects can outnumber so few carriers.", "Each mass is that of one parabolic band with as many electrons and the same conductivity or Seebeck coefficient. Those are of the electrons alone, and count the undoped crystal's own among them.", "The values without an axis are for grains of all orientations side by side.", "While one sign of carrier conducts, the coefficient depends on how the relaxation time changes with energy, and not on its length. The second set of values has scattering in proportion to the density of states, which in doped crystals missed measurements by more, nearly always falling short, and sometimes had the wrong sign.", "Doping only moves the Fermi level in the static crystal's bands, which is crude at 10²¹ per cm³. Phonon drag and polarons are left out, and whether the crystal can be so doped or so heated isn't calculated.", "The remaining notes are on the crystal's structure and ground state.", "The ground state's two gaps alone don't show whether spin–orbit coupling has inverted the bands.", "With spin–orbit coupling a gap in r²SCAN+rVV10 is usually too narrow, unless the bands are inverted, so it needn't be nearer the real one than the gap without."], "caution": "Some of these results are doubtful; see the notes after them.", "values": {"net_doping_per_cm3": [1e+18, 1e+19, 1e+20, 1e+21], "seebeck_coefficient_microvolt_per_K": {"300 K": [-108, -42, null, null], "600 K": [-155, -83, null, null], "900 K": [-117, -118, null, null]}, "seebeck_coefficient_with_scattering_by_density_of_states_microvolt_per_K": {"300 K": [-42, -2, null, null], "600 K": [-89, -11, null, null], "900 K": [-82, -29, null, null]}, "seebeck_coefficient_by_axis_microvolt_per_K": {"a": {"300 K": [-108, -42, null, null], "600 K": [-156, -83, null, null], "900 K": [-118, -118, null, null]}, "c": {"300 K": [-108, -42, null, null], "600 K": [-155, -84, null, null], "900 K": [-115, -118, null, null]}}, "conductivity_over_relaxation_time_1e18_per_ohm_m_s": {"300 K": [0.53, 2.9, null, null], "600 K": [0.57, 2.8, null, null], "900 K": [1.1, 2.6, null, null]}, "conductivity_over_relaxation_time_by_axis_1e18_per_ohm_m_s": {"a": {"300 K": [0.54, 3.0, null, null], "600 K": [0.58, 2.8, null, null], "900 K": [1.2, 2.7, null, null]}, "c": {"300 K": [0.5, 2.8, null, null], "600 K": [0.55, 2.7, null, null], "900 K": [1.1, 2.5, null, null]}}, "undoped_seebeck_coefficient_microvolt_per_K": {"300 K": -265, "600 K": -141, "900 K": -104}, "undoped_seebeck_coefficient_with_scattering_by_density_of_states_microvolt_per_K": {"300 K": -268, "600 K": -128, "900 K": -91}, "undoped_seebeck_coefficient_by_axis_microvolt_per_K": {"a": {"300 K": -266, "600 K": -142, "900 K": -105}, "c": {"300 K": -261, "600 K": -138, "900 K": -101}}, "undoped_conductivity_over_relaxation_time_1e18_per_ohm_m_s": {"300 K": 0.026, "600 K": 0.36, "900 K": 1.0}, "undoped_conductivity_over_relaxation_time_by_axis_1e18_per_ohm_m_s": {"a": {"300 K": 0.026, "600 K": 0.36, "900 K": 1.0}, "c": {"300 K": 0.025, "600 K": 0.34, "900 K": 0.99}}, "undoped_carriers_of_each_sign_per_cm3": {"300 K": 3.4e+16, "600 K": 7.1e+17, "900 K": 2.8e+18}, "fermi_level_above_the_conduction_band_bottom_eV": {"300 K": [0.09, 0.28, null, null], "600 K": [0.07, 0.26, null, null], "900 K": [0.1, 0.23, null, null]}, "conductivity_mass_in_electron_masses": {"300 K": [0.053, 0.096, null, null], "600 K": [0.067, 0.1, null, null], "900 K": [0.09, 0.11, null, null]}, "seebeck_mass_in_electron_masses": {"300 K": [0.039, 0.065, null, null], "600 K": [0.047, 0.068, null, null], "900 K": [0.061, 0.074, null, null]}, "highest_power_factor_over_relaxation_time_1e10_W_per_m_K2_s": {"300 K": 0.62, "600 K": 1.9, "900 K": 4.6}, "doping_at_that_power_factor_per_cm3": {"300 K": 8e+17, "600 K": 7e+18, "900 K": 5e+19}, "seebeck_coefficient_at_that_power_factor_microvolt_per_K": {"300 K": -121, "600 K": -95, "900 K": -77}, "with_a_coefficient_of_at_least_100_microvolt_per_K": {"highest_power_factor_over_relaxation_time_1e10_W_per_m_K2_s": {"600 K": 1.9, "900 K": 4.0}, "doping_at_that_power_factor_per_cm3": {"600 K": 6e+18, "900 K": 2e+19}, "seebeck_coefficient_at_that_power_factor_microvolt_per_K": {"600 K": -100, "900 K": -101}}, "gap_of_these_bands_eV": 0.19}, "structure": {"cell": {"a": 6.502, "c": 13.008}, "sites": [["Mg", "2a", 0, 0, 0], ["Hg", "2b", 0, 0, 0.5], ["Hg", "4d", 0, 0.5, 0.25], ["Te", "8i", 0.2471, 0.2471, 0.1236]], "relaxed_in": "r²SCAN+rVV10", "starting_structure": "a calculated one from the Alexandria database"}, "ground_state": {"method": "r²SCAN+rVV10", "program": "dft", "energy_above_hull_meV_per_atom": 13, "magnetic_order": "none"}, "notes_on_the_results": {"notes": ["The undoped crystal's own electrons and holes change the coefficient by 10 μV/K or more up to 10¹⁸ per cm³ at 600 K and up to 10¹⁸ at 900 K, and the second set's often at heavier doping and lower temperature too. Those values hang on the gap, and on giving electrons and holes the same relaxation time. r²SCAN usually makes a gap too narrow. HSE06 gives these bands a gap of 0.54 eV.", "The bands have a gap of 0.19 eV, against a gap of 0.44 eV without spin–orbit coupling.", "Within 0.3 eV of their bottom, the conduction bands have minima at Γ (one valley).", "A null Seebeck coefficient at one doping is where the Fermi level would lie over 0.5 eV beyond the gap, which wasn't calculated.", "The highest power factor is sought among the dopings of 10¹⁷ to 10²¹ per cm³ that give the coefficient the carriers' own sign, and leave the Fermi level within 0.5 eV of the gap. At 900 K it is still rising at one of those limits. At 600 and 900 K its coefficient is under 100 μV/K in size, so the carriers' own conduction of heat would leave a poor thermoelectric.", "The remaining notes are on the crystal's structure and ground state.", "In r²SCAN+rVV10, a gap as narrow as this crystal's is often half the real one, or less."]}, "run_times": {"this_property": ["r²SCAN single point, 2 runs (8 atoms): 9 s (32 k-points) and 15 s (147 k-points) on 4 vCPUs (AMD EPYC).", "r²SCAN single point with band energies, 2 runs (8 atoms, 75 k-points): 10 s (bands at 3 k-points) and 26 s (bands at 61 k-points) on 4 vCPUs (AMD EPYC).", "r²SCAN+SOC single point with band energies, 4 runs (8 atoms, 75 k-points): from 12 s (bands at 8 k-points) to 37 s (bands at 64 k-points) on 16 vCPUs (AMD EPYC), summing to 93 s.", "BoltzTraP2, band interpolation and Boltzmann transport (8 atoms, 8 bands, 134 irreducible k-points): 6 s on 4 vCPUs (AMD EPYC).", "BoltzTraP2, band interpolation and search for valleys (8 atoms, 8 bands, 134 irreducible k-points): 7 s on 4 vCPUs (AMD EPYC).", "Together these used 30 vCPU-minutes."]}}